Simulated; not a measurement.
{"formula": "Cs3Sb2I9", "space_group": "P-3m1", "property": "the gap and the moments in HISS, a hybrid with two range separations", "method": {"name": "a middle-range hybrid, starting from the crystal as relaxed in r²SCAN+rVV10", "program": "dft", "run_in": "HISS", "in_general": "HISS has exact exchange only at middle range (Lucero et al., 2012). Spin–orbit coupling and zero-point motion are left out. Allowing for those, in our tests it usually beat HSE06 in main-group semiconductors above 1.5 eV (tetrahedral ones mostly within 0.3), copper and silver halides, and wide-gap ionic crystals, though there it stays too narrow. Narrower gaps were too wide, and transition-metal oxides' by up to 3 eV. The DFT code gives the levels and the moments, and our own scripts find the band edges among them.", "caveats": ["Spin–orbit coupling, which is left out, may narrow this gap. In our tests on 207 iodides, pooled over methods from PBE and r²SCAN to hybrids and G₀W₀, it took 0.2 eV off the gap in the median, and up to 0.5.", "The authors of HISS fitted its three parameters partly to the band gaps of a small set of solids, and this crystal may have been among them."]}, "notes": ["The DFT code calculated the crystal as relaxed in r²SCAN+rVV10, with no atom moved, in HISS, which has exact exchange only at middle range, on PBE: at most 36%, where two electrons are 0.8 Å apart, and none where they meet or are far apart."], "values": {"band_gap_by_HISS_in_eV": 1.98, "excess_of_the_least_direct_gap_over_the_band_gap_by_HISS_in_eV": 0.03}, "structure": {"cell": {"a": 8.39, "c": 10.364}, "sites": [["Cs", "1a", 0, 0, 0], ["Cs", "2d", "1/3", "2/3", 0.3294], ["Sb", "2d", "1/3", "2/3", 0.8105], ["I", "3e", 0.5, 0, 0], ["I", "6i", 0.1656, 0.8344, 0.6614]], "relaxed_in": "r²SCAN+rVV10", "starting_structure": "a measured one from the Crystallography Open Database"}, "notes_on_the_results": {"notes": ["Band gap (HISS): 1.98 eV, indirect, from a point near k = (0.13, 0.07, 0) to Γ. At their nearest, the two edges' k-points lie 0.15 Å⁻¹ apart. The least direct gap is 2.01 eV, at Γ. Spin–orbit coupling, which is left out, may narrow this gap. In our tests on 207 iodides, pooled over methods from PBE and r²SCAN to hybrids and G₀W₀, it took 0.2 eV off the gap in the median, and up to 0.5. r²SCAN+rVV10's own gap is 1.53 eV, and its least direct gap is 1.57 eV. Here k is in the reciprocal axes of the conventional cell."]}, "run_times": {"this_calculation": ["HISS single point with band energies (14 atoms, 18 k-points, bands at 3 k-points): 2.2 min on 16 vCPUs (AMD EPYC)."]}}